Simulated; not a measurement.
{"formula": "Rb3AgI2", "space_group": "I4/mmm", "property": "orbital make-up of the electronic states", "method": {"name": "r²SCAN+rVV10, with Löwdin's projections of the states", "program": "our DFT code", "known_error": "In our tests on 61 crystals, our DFT code and VASP agreed within 0.05 eV on a centre and 1 point on a share nine times in ten, but another choice of orbitals often changes a share by 10 to 60% of itself, and typically moves a centre by 0.1 eV, or by 0.3 for an early metal's d and 0.7 for a metal's p."}, "notes": ["Our DFT code projects the states on free atoms' orbitals, made orthogonal by Löwdin's method, and our own script averages over energy, so counts and shares are approximate.", "A shell's centre is the mean energy of the middle 80% of its filled states, over all its element's atoms, and its marks are the means around their 10% and 90% points. Its count includes its share of the bonds, so a formally empty shell has one too.", "Energies are from the valence-band top, and states are counted down to −12 eV, or −17 for Rb 4p and I 5p. A shell may have gaps between its marks, so its centre is a mean and needn't be a level. Weight in a distant band can pull a mark far out, and the centre too.", "The shares of the highest filled and the lowest empty state are means over any states that are degenerate with them. Those within 0.3 eV can differ, since a flatter band nearby can outweigh that state.", "These states are calculated without spin–orbit coupling, which would split I 5p and Rb 4p.", "The remaining notes are on the crystal's structure and ground state.", "r²SCAN+rVV10 puts Cu's and Ag's filled d levels too high, so such a compound's gap is typically 1 to 2 eV too narrow, and can close."], "caution": "Some of these results are doubtful; see the notes after them.", "values": {"filled_shells": {"Rb 4p": {"electrons_per_atom": 6.0, "centre_eV": -11.17, "lower_mark_eV": -11.3, "upper_mark_eV": -11.0}, "Ag 4d": {"electrons_per_atom": 10.0, "centre_eV": -2.77, "lower_mark_eV": -2.8, "upper_mark_eV": -2.7}, "I 5p": {"electrons_per_atom": 5.7, "centre_eV": -2.24, "lower_mark_eV": -2.6, "upper_mark_eV": -2.0}}, "shares_within_0.3_eV_of_the_valence_band_top_percent": {"I 5p": 3, "the rest": 97}, "shares_within_0.3_eV_of_the_conduction_band_bottom_percent": {"I 5p": 3, "the rest": 97}, "shares_of_the_highest_filled_state_percent": {"the rest": 100}, "shares_of_the_lowest_empty_state_percent": {"I 5p": 4, "the rest": 96}}, "structure": {"cell": {"a": 5.137, "c": 21.775}, "sites": [["Rb", "2a", 0, 0, 0], ["Rb", "4e", 0, 0, 0.3349], ["Ag", "2b", 0, 0, 0.5], ["I", "4e", 0, 0, 0.1671]], "relaxed_in": "r²SCAN+rVV10", "starting_structure": "a calculated one from the Alexandria database"}, "ground_state": {"method": "r²SCAN+rVV10", "program": "our DFT code", "energy_above_hull_meV_per_atom": 102, "magnetic_order": "none"}, "notes_on_the_results": {"notes": ["The highest energy at which Rb 4p holds most of the states is −10.89 eV, and the next band begins 8.05 eV above that.", "The rest of the states lies in shells that aren't named, such as most elements' outer s, or in no orbital, as between the atoms. At the valence-band top and conduction-band bottom it is so large that the named shells are a poor description. Most metals' empty p shells aren't projected on, so their neighbours' counts and shares take in part of that weight."]}, "run_times": {"this_property": ["Our DFT code, r²SCAN+rVV10 single point with density of states (6 atoms, 5×5×5 k-mesh, 11×11×11 k-mesh for the density of states): 26 s on 16 vCPUs (Intel Xeon)."]}}